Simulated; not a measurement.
{"formula": "Fr2KCmF6", "space_group": "I4/m", "property": "relaxed structure and formation energy", "method": {"name": "r²SCAN", "program": "dft", "known_error": "On compounds of Pa to Cm in our tests, with or without rVV10, it missed over 50 measured formation enthalpies by 0.07 to 0.08 eV per atom and 147 volumes by 2.2% on average."}, "notes": ["DFT took every step of the relaxation. No distortion of lower symmetry was looked for, except any that an order of spins or orbitals brings, so the crystal may be unstable against one.", "The values with spin–orbit coupling rest on a further run, with no atom moved and the spins started along c. All the others leave it out. With Pa to Cm we haven't tested the coupling's effect on the formation energy against measurement, and it can differ much between functionals and between programs.", "The hull is built from a list of measured and predicted phases of these elements, in the same method. Most of those were relaxed by a learned potential and then loosely by DFT, which in a few left the potential's cell as it was.", "The density takes Cm's mass number as 247.", "A label such as F1 counts that element's sites, in the structure's order.", "Nearly all the compounds of Cm and Fr from which the hull is built are copies of like elements' compounds, so a missing competing phase is likelier than usual.", "Francium and curium have no stable isotopes, so this crystal is radioactive.", "The gap of a halide in r²SCAN is typically 25 to 35% too narrow, by our tests.", "With spin–orbit coupling a gap in r²SCAN is usually too narrow, so it needn't be nearer the real one than the gap without.", "r²SCAN can choose the wrong magnetic order, or give one to a crystal that really has none."], "caution": "Some of these results are doubtful; see the notes after them.", "structure": {"cell": {"a": 6.806, "c": 9.736}, "sites": [["Fr", "4d", 0, 0.5, 0.25], ["K", "2a", 0, 0, 0], ["Cm", "2b", 0, 0, 0.5], ["F", "4e", 0, 0, 0.2664], ["F", "8h", 0.2318, 0.3013, 0]], "relaxed_in": "r²SCAN", "before_relaxation": {"source": "a guess, made by putting other elements into another crystal's structure, with its cell estimated from like compounds, by learned potentials and a fit to DFT's volumes", "space_group": "P-1", "cell": {"a": 6.824, "b": 6.826, "c": 6.866, "alpha": 60.33, "beta": 60.29, "gamma": 89.97}, "sites": [["Fr", "2i", 0.25, 0.7481, 0.4987], ["K", "1a", 0, 0, 0], ["Cm", "1e", 0.5, 0.5, 0], ["F", "2i", 0.2289, 0.3097, 0.9997], ["F", "2i", 0.2626, 0.2837, 0.4613], ["F", "2i", 0.3171, 0.779, 0.9854]]}}, "values": {"formation_energy_eV_per_atom": -3.436, "energy_above_hull_meV_per_atom": 0, "band_gap_eV": 4.03, "gap_is_direct": true, "least_direct_gap_eV": 4.03, "density_g_per_cm3": 6.23, "volume_Å3_per_atom": 22.55, "magnetic_order": "ferromagnetic", "kind_of_order_is_decided_in_this_method": false, "net_moment_μB_per_formula_unit": 7.0, "formation_energy_with_spin_orbit_eV_per_atom": -3.426, "band_gap_with_spin_orbit_eV": 3.25, "dimensions_of_bonding": 3, "is_polar": false, "nearest_neighbours_Å": {"Cm–F": 2.27, "K–F": 2.59, "Fr–F": 3.2}, "neighbours": {"Fr": "12 F (4 at 3.20, 4 at 3.41 and 4 at 3.67 Å) [FrF₁₂ cuboctahedron]", "K": "6 F at 2.59 Å [KF₆ octahedron]", "Cm": "6 F at 2.27 Å [CmF₆ octahedron]", "F1": "1 Cm at 2.27 Å, 1 K at 2.59 Å and 4 Fr at 3.41 Å", "F2": "1 Cm at 2.27 Å, 1 K at 2.59 Å and 4 Fr (2 at 3.20 and 2 at 3.67 Å)"}, "lowest_mixture_of_other_formulas": [{"formula": "KCmF4", "space_group": "Pnma", "share_of_atoms": 0.6, "formation_energy_eV_per_atom": -3.882, "structure_is_by_analogy": true}, {"formula": "FrF", "space_group": "Fm-3m", "share_of_atoms": 0.4, "formation_energy_eV_per_atom": -2.761, "structure_is_by_analogy": true}], "energy_above_that_mixture_meV_per_atom": -2}, "notes_on_the_results": {"notes": ["The lowest orders that were compared lie within 1 meV per magnetic atom of each other, so in this method the crystal would order only below about 10 K, if at all, unless other pairs of spins couple more strongly.", "The crystal's relaxation began in space group P-1 with 10 atoms in the primitive cell, and ended within 0.03 Å of the higher symmetry of space group I4/m.", "The formation energy is relative to bcc Fr (a calculated form, as the solid has never been made), bcc K, antiferromagnetic distorted double hcp Cm and F₂ molecules.", "Another structure of this formula, one built by analogy with a form of Cs₂KGdF₆, in space group P-1, is level with the crystal, and has nearly the same volume.", "The magnetic order is undecided, since the lowest states are too close to rank with confidence.", "The gap depends on the order: in r²SCAN and on the same k-points, another state, with opposed spins and no net moment, has a gap that is 0.06 eV wider.", "The band gap is direct, at Γ. Both edges of the gap belong to the majority spin."]}, "run_times": {"relaxation_and_ground_state": ["r²SCAN single point, 4 runs (10 atoms, 48 k-points, spin-polarised): from 37 s to 75 s (both of those: light settings) on 4 vCPUs (Intel Xeon), summing to 3.7 min.", "r²SCAN single point, 3 runs (20 atoms, 24 k-points, spin-polarised, light settings): 15 to 29 s each on 16 vCPUs (Intel Xeon), summing to 67 s.", "r²SCAN relaxation, 5 runs (spin-polarised): from 55 s (10 atoms, 192 k-points, 2 steps) to 3.7 min (10 atoms, 48 k-points, 17 steps) on 16 vCPUs (Intel Xeon), summing to 11 min.", "r²SCAN single point with band energies, 2 runs (10 atoms, 192 k-points, spin-polarised): 24 s (bands at 7 k-points) and 53 s (bands at 113 k-points) on 16 vCPUs.", "r²SCAN single point with band energies (10 atoms, 3×3×3 k-mesh, bands at 15 k-points, spin-polarised): 55 s on 4 vCPUs (Intel Xeon).", "r²SCAN+SOC single point with band energies, 2 runs (10 atoms, 3×3×3 k-mesh): 61 s (bands at 15 k-points) and 3.5 min (with a search for the band edges over many further k-points) on 16 vCPUs (Intel Xeon).", "Together these used 5.0 vCPU-hours."]}}